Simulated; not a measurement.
{"formula": "CsRb2WCl8", "space_group": "P-1", "property": "band gap", "method": {"name": "HSE06, without phonons or spin–orbit coupling", "program": "dft", "known_error": "In our one test on a magnet of a 4d or 5d metal HSE06's gap was about 2 eV wider than the measured one, and in 44 magnetic insulators of 3d metals it missed by 0.7 eV on average."}, "notes": ["Whether the gap is direct is judged in the zone of the magnetic cell, which is twice as large as the crystal's primitive cell and folds its bands.", "Spin–orbit coupling, which is left out, may change this gap.", "An atomic sphere holds only a third to three quarters of a 4d or 5d ion's spin.", "The remaining notes are on the crystal's structure and ground state.", "The magnetic orders were compared without spin–orbit coupling, which is strong on W, and can change which is lowest.", "r²SCAN+U+rVV10 can choose the wrong magnetic order, or give one to a crystal that really has none.", "A U can give moments to a compound with one d electron that really has none, as it does the metal SrVO₃, and VO₂, whose ions really pair.", "With a U, an order of the d orbitals can distort a crystal far more than it really does."], "caution": "The crystal's structure or ground state is in some doubt; see the notes after the results.", "structure": {"cell": {"a": 5.665, "b": 6.857, "c": 9.808, "alpha": 84.46, "beta": 84.9, "gamma": 78.27}, "sites": [["Cs", "1a", 0, 0, 0], ["Rb", "2i", 0.2274, 0.4672, 0.2189], ["W", "1b", 0, 0, 0.5], ["Cl", "2i", 0.1739, 0.2588, 0.5537], ["Cl", "2i", 0.2491, 0.778, 0.6491], ["Cl", "2i", 0.2896, 0.9386, 0.3132], ["Cl", "2i", 0.3069, 0.3567, 0.9101]], "relaxed_in": "r²SCAN+U+rVV10 (U = 3 eV on W)", "starting_structure": "a calculated one from the Alexandria database"}, "values": {"band_gap_eV": 1.34, "gap_type": "indirect, but nearly direct", "least_direct_gap_eV": 1.36, "band_gap_with_spin_orbit_eV": null, "sizes_of_the_largest_moments_within_atomic_spheres_μB": {"W": 0.6}}, "ground_state": {"method": "r²SCAN+U+rVV10", "program": "dft", "energy_above_hull_meV_per_atom": 86, "band_gap_eV": 1.01, "band_gap_with_spin_orbit_eV": 0.98, "magnetic_order": "antiferromagnetic"}, "notes_on_the_results": {"notes": ["HSE06 with spin–orbit coupling isn't set up here for magnets. The change that the coupling makes in r²SCAN+U+rVV10 would leave a gap of 1.30 eV, but what it does to this partly filled shell there needn't hold in HSE06.", "The remaining notes are on the crystal's structure and ground state.", "The crystal's relaxation began in space group P2/m with 12 atoms in the primitive cell, and didn't keep that symmetry.", "The gap in r²SCAN+U+rVV10 may be too narrow, but a U on Mo or W can also open a gap in a crystal that is really a metal."]}, "run_times": {"this_property": ["HSE06 single point with band energies, 2 runs (24 atoms, 12 k-points, bands at 9 k-points, spin-polarised): 1.7 to 2.0 min each on 32 vCPUs (Intel Xeon).", "PBEsol+U single point, 2 runs (24 atoms, 4 k-points, spin-polarised): 19 to 24 s each on 4 vCPUs (Intel Xeon).", "PBEsol+U search for the lowest filling of the orbitals (24 atoms, 4 k-points, spin-polarised, light settings): 1.9 min on 4 vCPUs (Intel Xeon).", "Together these used 2.1 vCPU-hours."]}}